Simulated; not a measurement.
{"formula": "Mn3Co2RhAs3", "space_group": "Amm2", "property": "orbital make-up of the electronic states", "method": {"name": "r²SCAN, with Löwdin's projections of the states", "program": "our DFT code", "known_error": "In our tests on 61 crystals, our DFT code and VASP agreed within 0.05 eV on a centre and 1 point on a share nine times in ten, but another choice of orbitals often changes a share by 10 to 60% of itself, and typically moves a centre by 0.1 eV, or by 0.3 for an early metal's d and 0.7 for a metal's p."}, "notes": ["Our DFT code projects the states on free atoms' orbitals, made orthogonal by Löwdin's method, and our own script averages over energy, so counts and shares are approximate.", "A shell's centre is the mean energy of the middle 80% of its filled states, over all its element's atoms, and its marks are the means around their 10% and 90% points. Its count includes its share of the bonds, so a formally empty shell has one too.", "Energies are from the Fermi level, and states are counted down to −12 eV, or −17 for As 4s and As 4p. A shell may have gaps between its marks, so its centre is a mean and needn't be a level. Weight in a distant band can pull a mark far out, and the centre too.", "Densities of states are of both spins, and are converged to about 5%, except beside narrow peaks and in dips. Those at the Fermi level are averaged over about 0.1 eV, so beside a steep edge they take in its tail.", "The rest of the states lies in shells that aren't named, such as most elements' outer s, or in no orbital, as between the atoms. Most metals' empty p shells aren't projected on, so their neighbours' counts and shares take in part of that weight.", "The remaining notes are on the crystal's structure and ground state.", "r²SCAN puts the magnetic metals Cr, Fe and Co too low in energy beside many of their compounds, so one that has been made can seem unstable, most of all where that element is among its competing phases.", "r²SCAN can give a metal moments that are too large, or that the real one lacks, and can choose the wrong order.", "r²SCAN's large moments on Mn made several metals' volumes over 5% too large in our tests."], "structure": {"cell": {"a": 3.645, "b": 10.77, "c": 6.345}, "sites": [["Mn", "2a", 0, 0, 0], ["Mn", "4d", 0, 0.2023, 0.3784], ["Co", "4e", 0.5, 0.1296, 0.7181], ["Rh", "2b", 0.5, 0, 0.3315], ["As", "2a", 0, 0, 0.6096], ["As", "4e", 0.5, 0.1713, 0.0775]], "relaxed_in": "r²SCAN", "starting_structure": "a calculated one from the Materials Project"}, "values": {"filled_shells": {"Mn 3d": {"electrons_per_atom": 5.6, "centre_eV": -3.26, "lower_mark_eV": -5.2, "upper_mark_eV": -1.3}, "Co 3d": {"electrons_per_atom": 8.0, "centre_eV": -1.88, "lower_mark_eV": -4.2, "upper_mark_eV": -0.7}, "Rh 4d": {"electrons_per_atom": 8.4, "centre_eV": -3.04, "lower_mark_eV": -5.6, "upper_mark_eV": -1.1}, "As 4s": {"electrons_per_atom": 1.6, "centre_eV": -12.7, "lower_mark_eV": -13.5, "upper_mark_eV": -8.2}, "As 4p": {"electrons_per_atom": 3.9, "centre_eV": -5.04, "lower_mark_eV": -7.1, "upper_mark_eV": -1.7}}, "states_at_the_fermi_level_per_eV_per_atom": 0.36, "mean_states_per_eV_per_atom_in_ranges_from_the_fermi_level": {"−1.5 to 0 eV": 0.82, "−0.3 to 0 eV": 0.41, "0 to 0.3 eV": 0.41, "0 to 1.5 eV": 0.64}, "shares_at_the_fermi_level_percent": {"Mn 3d": 33, "Co 3d": 32, "As 4p": 15, "Rh 4d": 12, "As 4s": 1, "the rest": 7}, "states_at_the_fermi_level_per_eV_per_atom_of_its_element": {"Mn 3d": 0.36, "Co 3d": 0.52, "Rh 4d": 0.39, "As 4s": 0.016, "As 4p": 0.16}}, "ground_state": {"method": "r²SCAN", "program": "our DFT code", "energy_above_hull_meV_per_atom": 32, "magnetic_order": "ferrimagnetic"}, "notes_on_the_results": {"notes": ["Within 1.5 eV of the Fermi level the density of states, per eV and atom and averaged over about 0.1 eV, is highest (1.28) at the lower end of that range. Within 1.5 eV of the Fermi level it is lowest (0.35) at −0.05 eV."]}, "run_times": {"this_property": ["Our DFT code, r²SCAN single point with density of states (9 atoms, 490 k-points, 2,592-point k-mesh for the density of states, spin-polarised): 1.8 min on 16 vCPUs (AMD EPYC)."]}}